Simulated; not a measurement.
{"material": "amorphous SiO₂/largely crystalline HfO₂ with an oxide layer of 50% Ag and 50% Tl", "family": "dipole layers between amorphous silica and largely crystalline hafnia", "design": {"dopant": "Ag", "codopant": "Tl", "share": 50}, "added_cations_1e14_per_cm2": {"Ag": 3.63, "Tl": 3.63}, "method": "Learned potentials made this structure. NEP89 quenched the two films, and PET-MAD relaxed them, and then, with every mass set to 25 u, melted the middle of the stack at 5000 K, held it at 3200 K for 4.5 ps, cooled it to 1400 K in 9 ps and then to 100 K, and relaxed it. r²SCAN at 500 eV (PAW, Γ point, dipole correction) then relaxed it for up to 12 steps, towards 0.12 eV/Å. Atoms tagged 0 stayed where the potentials put them, and those tagged 2 moved as one body. The undoped stacks' and crystalline oxides' values were calculated beforehand in the DFT code, with the same PAW files. A threshold shift is the vacuum step of a blank, which is the same stack with a layer of HfO₂, less this stack's.", "check_against_measurements": "This method missed its check: for six elements, differences between mean shifts were 0.32 V off, where 0.25 was allowed and predicting no change gives 0.44. That supports a large change's direction, and not its size. The other quantities are unchecked. No measured shift was compared for Ag. No measured shift was compared for Tl.", "limits": "There is no silicon channel, gate metal or fixed charge, and the layer was put at the interface by hand. The potentials have no explicit long-range electrostatics. PET-MAD's energies favour large dipoles more than r²SCAN's do, so it probably exaggerates differences between layers. The slab's free faces can set its gap. The melt's height is fixed by an assumed volume for each oxide, which the added thickness mostly repeats.", "note": "This is one small glass. Its step scatters from glass to glass by 0.6 to 1.2 V, depending on the layer, so only the mean of many is a prediction. A state's shares are as the DFT code divides it among the atoms, and another division would give other shares.", "zero_of_the_shifts": "The blank only adds HfO₂ to HfO₂, which should shift nothing, yet its vacuum step lies 0.26 ± 0.05 V from that of the stack with no layer, for an unknown cause. So the zero of these shifts is unsure by about that much, and those from the blank were mostly more negative than the measured ones.", "threshold_shift_of_all_cells_V": {"mean": -0.949, "standard_error": 0.081, "cells": 123, "mean_from_the_stack_with_no_layer": -0.672}, "r2SCAN": {"vacuum_step_hafnia_less_silica_eV": -0.157, "slab_gap_eV": 2.731, "highest_filled_state_shares": {"Si": 0.01, "O": 0.46, "Hf": 0.02, "Tl": 0.26, "Ag": 0.25}, "lowest_empty_state_shares": {"Si": 0.02, "O": 0.32, "Hf": 0.02, "Tl": 0.22, "Ag": 0.42}, "threshold_shift_V": -1.383, "largest_force_left_eV_per_angstrom": 0.083, "dopants": {"Ag": {"effective_coordination_number": 1.89, "oxygen_bond_angstrom": 2.208, "share_of_its_oxygens_on_Si": 0.43, "share_of_its_oxygens_on_Hf": 0.57}, "Tl": {"effective_coordination_number": 3.31, "oxygen_bond_angstrom": 2.559, "share_of_its_oxygens_on_Si": 0.64, "share_of_its_oxygens_on_Hf": 0.43}}, "Si_O_Si_bridges": 44, "oxygens_on_one_Si": 8, "O_O_bonds": 0}, "structure_from_the_learned_potentials": {"cell_angstrom": [10.5, 10.5, 29.0], "elements": "Si O Si O O O O Si Si Si O Si Si O O O O O Si O O O Si Si O O Si O O Si Si O Si O O O O O Si O O Si O O O O O Si Si O O O O Si Si O O O O O O Si Si O O O O Si O Si O O O Hf Hf O Hf Hf O Hf Hf O O O O O O O O O Hf Hf Hf O O O O O O O Hf Hf Hf Hf O O O O Hf O O O Hf O O Hf O O O O O Hf O O O O O Hf O O O O Hf O Hf Hf Hf Hf O O O O O Hf Tl Ag Tl O Ag Tl O Ag O O Tl Ag", "tags": "111110010000110110011101010101100001001110000101001011000001110010111011222111211211211111222111121211121212111112122212112122121112111112111221111111111111", "positions_angstrom": [[6.34, 6.991, 9.628], [0.399, 9.873, 15.059], [1.993, 5.334, 11.862], [3.435, 1.594, 12.199], [7.126, 0.44, 9.702], [4.228, 0.771, 6.051], [3.615, 0.023, 8.406], [0.098, 5.095, 9.602], [8.544, 1.323, 6.167], [1.654, 8.799, 6.672], [7.317, 7.693, 6.149], [6.32, 3.353, 6.204], [8.273, 3.638, 10.924], [6.926, 3.151, 10.223], [10.498, 6.438, 8.593], [6.512, 6.129, 10.989], [9.159, 4.407, 9.79], [3.289, 8.769, 6.502], [4.272, 9.977, 7.021], [6.702, 8.497, 10.031], [0.837, 1.511, 12.149], [9.132, 1.511, 15.179], [1.027, 1.058, 5.883], [5.688, 3.055, 9.208], [3.034, 5.487, 8.068], [4.517, 2.146, 9.828], [7.544, 6.204, 6.791], [8.512, 9.407, 15.139], [8.376, 9.32, 8.032], [3.742, 1.033, 10.707], [7.17, 5.9, 12.473], [3.107, 3.1, 7.178], [0.102, 6.146, 7.013], [7.594, 2.522, 5.619], [7.888, 10.376, 5.752], [8.997, 2.34, 11.498], [9.104, 5.886, 6.484], [1.35, 9.315, 8.213], [2.089, 2.263, 12.86], [9.709, 0.239, 10.152], [0.581, 5.614, 11.056], [2.081, 4.222, 7.713], [1.308, 1.248, 7.488], [0.946, 4.78, 6.705], [2.177, 1.953, 5.105], [2.015, 3.818, 12.393], [8.712, 1.345, 7.812], [6.328, 9.931, 10.726], [7.343, 9.203, 6.752], [6.665, 4.953, 6.211], [6.929, 10.038, 12.186], [1.139, 9.95, 5.624], [4.722, 10.24, 10.788], [3.968, 5.65, 9.358], [8.544, 0.18, 8.936], [5.803, 9.532, 7.143], [6.145, 2.661, 7.682], [0.892, 7.412, 6.363], [7.179, 6.339, 8.37], [8.087, 4.567, 12.236], [1.181, 3.973, 9.069], [9.888, 1.036, 11.649], [2.012, 0.276, 8.6], [4.918, 3.121, 5.367], [3.184, 5.521, 10.758], [10.025, 1.533, 5.523], [2.192, 0.776, 10.117], [9.525, 0.085, 14.53], [5.095, 4.537, 9.167], [3.613, 2.255, 5.878], [4.756, 7.051, 9.258], [9.45, 0.061, 12.877], [2.094, 9.662, 22.046], [9.1, 7.991, 23.177], [0.361, 5.554, 21.568], [3.79, 3.654, 20.541], [9.119, 2.653, 20.995], [9.368, 2.643, 16.881], [9.11, 4.565, 22.074], [3.642, 4.62, 18.301], [5.604, 7.684, 19.274], [7.351, 6.746, 23.305], [5.758, 9.501, 18.065], [7.473, 1.083, 20.758], [5.598, 1.599, 22.751], [0.32, 8.854, 19.946], [1.166, 8.904, 17.649], [3.556, 0.933, 16.92], [2.134, 0.784, 19.323], [5.839, 6.354, 17.706], [3.841, 0.263, 22.584], [7.342, 0.263, 22.595], [5.598, 7.999, 23.17], [3.908, 6.257, 19.647], [5.756, 1.396, 18.968], [0.459, 3.861, 16.353], [9.061, 9.555, 18.062], [3.853, 9.185, 23.887], [9.244, 4.312, 18.256], [9.101, 1.595, 22.767], [0.289, 0.198, 18.816], [2.198, 2.451, 16.45], [1.976, 7.693, 19.325], [3.861, 5.558, 21.567], [2.17, 6.206, 17.825], [2.1, 1.599, 22.749], [7.42, 6.277, 19.652], [2.089, 7.092, 21.37], [7.169, 4.715, 18.245], [4.029, 1.141, 20.736], [3.718, 8.79, 19.316], [8.925, 1.546, 18.645], [2.074, 2.537, 20.7], [5.611, 4.572, 22.064], [9.184, 6.99, 17.598], [0.34, 0.261, 22.594], [5.591, 7.091, 21.364], [3.85, 6.744, 23.308], [0.562, 1.375, 17.182], [0.346, 9.181, 23.895], [7.334, 8.829, 19.873], [10.045, 8.587, 16.413], [7.34, 9.184, 23.895], [3.597, 3.964, 16.425], [2.11, 4.569, 22.065], [0.351, 6.74, 23.314], [7.431, 3.675, 20.338], [7.366, 5.555, 21.566], [0.349, 3.59, 20.578], [2.217, 3.29, 18.571], [5.47, 3.898, 18.79], [5.599, 9.664, 22.035], [7.348, 0.141, 18.924], [0.296, 6.255, 19.567], [0.21, 5.538, 17.514], [9.097, 7.821, 19.47], [5.581, 2.66, 20.773], [2.097, 7.994, 23.175], [7.485, 3.525, 16.63], [2.065, 6.415, 13.04], [0.104, 1.096, 20.712], [9.103, 7.088, 21.369], [9.094, 9.658, 22.049], [4.049, 0.282, 18.756], [2.63, 7.696, 15.573], [5.766, 7.009, 15.668], [6.608, 8.86, 13.908], [2.138, 2.156, 14.458], [4.791, 9.74, 15.865], [10.093, 8.189, 11.452], [8.109, 7.164, 12.875], [4.114, 6.121, 13.485], [0.412, 6.826, 15.804], [6.111, 5.602, 13.661], [5.72, 3.0, 14.975], [9.922, 6.457, 13.921]]}, "structure_after_r2SCAN": {"cell_angstrom": [10.5, 10.5, 29.0], "elements": "Si O Si O O O O Si Si Si O Si Si O O O O O Si O O O Si Si O O Si O O Si Si O Si O O O O O Si O O Si O O O O O Si Si O O O O Si Si O O O O O O Si Si O O O O Si O Si O O O Hf Hf O Hf Hf O Hf Hf O O O O O O O O O Hf Hf Hf O O O O O O O Hf Hf Hf Hf O O O O Hf O O O Hf O O Hf O O O O O Hf O O O O O Hf O O O O Hf O Hf Hf Hf Hf O O O O O Hf Tl Ag Tl O Ag Tl O Ag O O Tl Ag", "tags": "111110010000110110011101010101100001001110000101001011000001110010111011222111211211211111222111121211121212111112122212112122121112111112111221111111111111", "positions_angstrom": [[6.352, 6.989, 9.632], [0.536, 9.788, 14.875], [2.001, 5.324, 11.826], [3.474, 1.562, 12.149], [7.124, 0.435, 9.676], [4.228, 0.771, 6.051], [3.615, 0.023, 8.406], [0.094, 5.075, 9.584], [8.544, 1.323, 6.167], [1.654, 8.799, 6.672], [7.317, 7.693, 6.149], [6.32, 3.353, 6.204], [8.291, 3.6, 10.868], [6.91, 3.144, 10.222], [10.498, 6.438, 8.593], [6.505, 6.083, 10.961], [9.158, 4.366, 9.718], [3.289, 8.769, 6.502], [4.272, 9.977, 7.021], [6.741, 8.479, 10.07], [0.849, 1.556, 12.071], [9.248, 1.422, 15.009], [1.027, 1.058, 5.883], [5.682, 3.056, 9.2], [3.034, 5.487, 8.068], [4.518, 2.125, 9.787], [7.544, 6.204, 6.791], [8.646, 9.319, 15.0], [8.376, 9.32, 8.032], [3.769, 0.997, 10.667], [7.197, 5.834, 12.42], [3.107, 3.1, 7.178], [0.102, 6.146, 7.013], [7.594, 2.522, 5.619], [7.888, 10.376, 5.752], [8.991, 2.282, 11.416], [9.104, 5.886, 6.484], [1.35, 9.315, 8.213], [2.133, 2.251, 12.778], [9.75, 0.22, 10.084], [0.566, 5.558, 11.049], [2.081, 4.222, 7.713], [1.308, 1.248, 7.488], [0.946, 4.78, 6.705], [2.177, 1.953, 5.105], [2.095, 3.803, 12.319], [8.712, 1.345, 7.812], [6.357, 9.932, 10.723], [7.343, 9.203, 6.752], [6.665, 4.953, 6.211], [6.979, 10.114, 12.161], [1.139, 9.95, 5.624], [4.747, 10.207, 10.758], [3.983, 5.668, 9.34], [8.544, 0.18, 8.936], [5.803, 9.532, 7.143], [6.145, 2.661, 7.682], [0.892, 7.412, 6.363], [7.179, 6.339, 8.37], [8.161, 4.539, 12.173], [1.185, 3.96, 9.059], [9.931, 1.015, 11.573], [2.012, 0.276, 8.6], [4.918, 3.121, 5.367], [3.177, 5.567, 10.719], [10.025, 1.533, 5.523], [2.205, 0.753, 10.113], [9.652, -0.007, 14.395], [5.088, 4.535, 9.156], [3.613, 2.255, 5.878], [4.777, 7.064, 9.233], [9.54, -0.034, 12.743], [2.27, 9.572, 21.828], [9.276, 7.901, 22.958], [0.537, 5.464, 21.35], [3.969, 3.565, 20.318], [9.287, 2.564, 20.779], [9.53, 2.574, 16.692], [9.286, 4.474, 21.855], [3.836, 4.556, 18.081], [5.767, 7.601, 19.066], [7.527, 6.656, 23.086], [5.912, 9.4, 17.872], [7.643, 0.99, 20.541], [5.775, 1.508, 22.532], [0.496, 8.762, 19.736], [1.338, 8.796, 17.432], [3.705, 0.864, 16.741], [2.3, 0.719, 19.107], [6.009, 6.269, 17.512], [4.018, 0.173, 22.365], [7.519, 0.172, 22.376], [5.774, 7.909, 22.951], [4.089, 6.179, 19.432], [5.917, 1.306, 18.762], [0.61, 3.785, 16.157], [9.238, 9.453, 17.868], [4.029, 9.095, 23.668], [9.414, 4.208, 18.076], [9.277, 1.504, 22.548], [0.454, 0.12, 18.621], [2.357, 2.384, 16.321], [2.144, 7.613, 19.115], [4.037, 5.467, 21.348], [2.348, 6.123, 17.606], [2.276, 1.508, 22.53], [7.603, 6.196, 19.438], [2.266, 7.002, 21.151], [7.339, 4.639, 18.032], [4.192, 1.058, 20.527], [3.872, 8.711, 19.132], [9.072, 1.455, 18.431], [2.256, 2.462, 20.519], [5.787, 4.481, 21.845], [9.345, 6.883, 17.399], [0.516, 0.17, 22.375], [5.768, 7.001, 21.146], [4.027, 6.654, 23.089], [0.71, 1.3, 16.994], [0.522, 9.09, 23.676], [7.505, 8.748, 19.673], [10.196, 8.484, 16.237], [7.516, 9.094, 23.676], [3.782, 3.888, 16.216], [2.286, 4.478, 21.846], [0.527, 6.65, 23.095], [7.599, 3.587, 20.127], [7.542, 5.465, 21.348], [0.525, 3.497, 20.379], [2.374, 3.256, 18.357], [5.653, 3.812, 18.565], [5.776, 9.574, 21.816], [7.504, 0.046, 18.712], [0.474, 6.16, 19.356], [0.383, 5.438, 17.327], [9.255, 7.73, 19.265], [5.758, 2.566, 20.562], [2.273, 7.904, 22.956], [7.668, 3.505, 16.381], [2.097, 6.392, 13.002], [0.265, 1.005, 20.496], [9.28, 6.998, 21.15], [9.27, 9.568, 21.83], [4.211, 0.192, 18.57], [2.757, 7.598, 15.439], [5.747, 6.962, 15.499], [6.674, 8.865, 13.853], [2.187, 2.098, 14.355], [4.767, 9.664, 15.688], [10.102, 8.153, 11.414], [8.121, 7.112, 12.8], [4.149, 5.942, 13.426], [0.566, 6.721, 15.618], [6.161, 5.458, 13.593], [5.897, 2.883, 14.786], [9.868, 6.41, 13.886]]}, "run_times": ["melt and quench of 2 cells with the learned potential PET-MAD, 64 runs (156 atoms): 1,989 to 6,281 s each on 4 vCPUs (AMD EPYC, Intel Xeon).", "r²SCAN relaxation, 124 runs (156 atoms): 122 to 889 s each on 16 vCPUs (AMD EPYC, Intel Xeon).", "HSE06 single point, 4 runs (156 atoms): 450 to 810 s each on 16 vCPUs (AMD EPYC, Intel Xeon)."]}